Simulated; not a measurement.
{"formula": "CaY3Mg6", "space_group": "P2_1/m", "property": "relaxed structure and formation energy", "method": {"name": "r²SCAN", "program": "dft", "known_error": "On alloys and other crystals with few anions or none in our tests, it missed measured formation enthalpies by 0.05 eV per atom and volumes by 1.5% on average. Its competing phases and elements may have used any of our builds. Put on one zero, their energies agreed within 0.13 meV per atom in nine of ten, but about one magnetic run in fifty ended in another state."}, "notes": ["A learned potential took the relaxation's first steps, and DFT finished it. No distortion of lower symmetry was looked for, except any that an order of spins or orbitals brings, so the crystal may be unstable against one.", "The hull is built from a list of measured and predicted phases of these elements, in the same method. Most of those were relaxed by a learned potential and then loosely by DFT, which in a few left the potential's cell as it was.", "In our tests the cohesive energies of 22 transition metals missed by 0.4 eV per atom on average, and a compound carries its elements' errors in proportion.", "The states at the Fermi level are averaged over about 0.1 eV.", "A label such as Y1 counts that element's sites, in the structure's order.", "The formation energy is relative to fcc Ca, hcp Y (ferromagnetic in r²SCAN, unlike the real metal; the moments lower that metal by about 40 meV per Y atom) and hcp Mg.", "Our list of phases has no other structure of this formula, so none was compared."], "caution": "Some of these results are doubtful; see the notes after them.", "values": {"formation_energy_eV_per_atom": -0.076, "energy_above_hull_meV_per_atom": 41, "cohesive_energy_eV_per_atom": 2.55, "band_gap_eV": 0.0, "states_at_fermi_level_per_eV_per_atom": 0.65, "unenhanced_sommerfeld_coefficient_mJ_per_K2_per_mol_of_atoms": 1.52, "density_g_per_cm3": 2.76, "volume_Å3_per_atom": 27.26, "magnetic_order": "ferromagnetic", "kind_of_order_is_decided_in_this_method": false, "net_moment_μB_per_formula_unit": 0.72, "dimensions_of_bonding": 3, "is_polar": false, "nearest_neighbours_Å": {"Mg–Mg": 3.16, "Ca–Mg": 3.22, "Y–Mg": 3.22}, "neighbours": {"Ca": "10 Mg at 3.22 to 3.75 Å, 2 Y at 3.85 and 3.92 Å and 2 Ca at 3.89 Å", "Y1": "11 Mg at 3.23 to 3.79 Å and 3 Y (2 at 3.78 and 1 at 3.79 Å)", "Y2": "9 Mg at 3.22 to 3.77 Å and 4 Y (2 at 3.75 and 2 at 3.79 Å)", "Y3": "8 Mg at 3.27 to 3.39 Å, 5 Y (2 at 3.75, 2 at 3.78 and 1 at 3.79 Å) and 1 Ca at 3.85 Å", "Mg1 and Mg4": "4 Y at 3.22 to 3.34 Å, 3 Ca at 3.28 to 3.38 Å and 1 Mg at 3.29 to 3.30 Å", "Mg2": "1 Ca at 3.22 Å, 5 Y (1 at 3.25, 3 at 3.27 and 1 at 3.42 Å) and 2 Mg at 3.26 Å", "Mg3": "4 Mg (1 at 3.22, 1 at 3.71 and 2 at 3.73 Å) and 7 Y at 3.23 to 3.36 Å", "Mg5": "8 Mg at 3.16 to 3.30 Å, 4 Y (1 at 3.75, 1 at 3.77 and 2 at 3.79 Å) and 2 Ca at 3.75 Å", "Mg6": "9 Mg (3 at 3.16 to 3.26 and 6 at 3.70 to 3.82 Å), 4 Y (2 at 3.26, 1 at 3.28 and 1 at 3.39 Å) and 1 Ca at 3.28 Å"}, "lowest_mixture_of_other_formulas": [{"formula": "YMg", "space_group": "Pm-3m", "share_of_atoms": 0.4, "formation_energy_eV_per_atom": -0.112, "structure_is_from": "the Materials Project"}, {"formula": "CaMg2", "space_group": "P6_3/mmc", "share_of_atoms": 0.3, "formation_energy_eV_per_atom": -0.131, "structure_is_from": "the Materials Project"}, {"formula": "YMg2", "space_group": "P6_3/mmc", "share_of_atoms": 0.3, "formation_energy_eV_per_atom": -0.108, "structure_is_from": "the Materials Project"}], "energy_above_that_mixture_meV_per_atom": 41}, "structure": {"cell": {"a": 9.346, "b": 5.334, "c": 11.364, "beta": 105.72}, "sites": [["Ca", "2e", 0.0518, 0.25, 0.3941], ["Y", "2e", 0.2499, 0.25, 0.9964], ["Y", "2e", 0.4596, 0.25, 0.6053], ["Y", "2e", 0.6445, 0.25, 0.2009], ["Mg", "2e", 0.1513, 0.25, 0.701], ["Mg", "2e", 0.3421, 0.25, 0.2933], ["Mg", "2e", 0.5597, 0.25, 0.9009], ["Mg", "2e", 0.7496, 0.25, 0.504], ["Mg", "2e", 0.8542, 0.25, 0.8051], ["Mg", "2e", 0.95, 0.25, 0.0943]], "relaxed_in": "r²SCAN", "before_relaxation": {"source": "a calculated one from the Alexandria database", "space_group": "P2_1/m", "cell": {"a": 9.303, "b": 5.346, "c": 11.378, "beta": 106.05}, "sites": [["Ca", "2e", 0.0519, 0.25, 0.3948], ["Y", "2e", 0.251, 0.25, 0.9967], ["Y", "2e", 0.4598, 0.25, 0.6055], ["Y", "2e", 0.644, 0.25, 0.1997], ["Mg", "2e", 0.1526, 0.25, 0.7017], ["Mg", "2e", 0.3427, 0.25, 0.2934], ["Mg", "2e", 0.5593, 0.25, 0.9003], ["Mg", "2e", 0.7485, 0.25, 0.5024], ["Mg", "2e", 0.8538, 0.25, 0.8045], ["Mg", "2e", 0.9494, 0.25, 0.0941]]}}, "notes_on_the_results": {"notes": ["The magnetic order is undecided, since the lowest states are too close to rank with confidence. DFT often gives a metal weak moments that the real one lacks, so this one's may not be real."]}, "run_times": {"relaxation_and_ground_state": ["The learned potential PET-MAD, first guess at the structure, which DFT may not use (20 atoms): 12 s on 4 vCPUs (AMD EPYC).", "r²SCAN single point (20 atoms, 18 k-points, spin-polarised): 75 s on 4 vCPUs (Intel Xeon).", "r²SCAN single point, 15 runs: from 7 s (20 atoms, 96 k-points, light settings) to 3.5 min (40 atoms, 48 k-points, spin-polarised, light settings) on 16 vCPUs, summing to 14 min.", "r²SCAN relaxation (20 atoms, 72 k-points, spin-polarised, 5 steps): 35 s on 16 vCPUs (AMD EPYC).", "r²SCAN single point with band energies (20 atoms, 192 k-points, bands at 133 k-points, spin-polarised): 68 s on 16 vCPUs (AMD EPYC).", "Together these used 4.4 vCPU-hours."]}}